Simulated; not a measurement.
{"formula": "YZn3As3", "space_group": "Ama2", "property": "refractive index and optical absorption", "method": {"name": "r²SCAN by independent particles, moved to HSE06's gap, without excitons, local fields, phonons or spin–orbit coupling", "program": "dft", "known_error": "In our tests on 54 crystals with direct gaps over 1.2 eV, it missed the refractive index measured below the gap by 3% on average, while Abbe numbers were about a quarter too high, and absorption near the edge was often only half the measured."}, "caution": "Some of these results are doubtful; see the notes after them.", "structure": {"cell": {"a": 20.312, "b": 7.129, "c": 4.104}, "sites": [["Y", "4a", 0, 0, 0], ["Zn", "4b", 0.25, 0.1884, 0.4179], ["Zn", "8c", 0.1291, 0.3323, 0.0047], ["As", "4b", 0.25, 0.3567, 0.9137], ["As", "8c", 0.0845, 0.1663, 0.5015]], "relaxed_in": "r²SCAN", "starting_structure": "a guess, made by putting other elements into another crystal's structure, and relaxing or resizing it with learned potentials"}, "values": {"refractive_index_at_long_wavelengths": 3.49, "electronic_permittivity": 12.2, "refractive_index_at_589_nm": 4.56, "refractive_index_at_589_nm_by_polarisation": {"along a": 4.92, "along b": 4.38, "along c": 4.36}, "birefringence_at_long_wavelengths": 0.031, "birefringence_at_589_nm": 0.556, "abbe_number": null, "onset_of_direct_absorption_at_1_per_μm_eV": 1.82, "onset_above_band_gap_eV": 1.05, "onset_of_direct_absorption_at_10_per_μm_eV": 2.18, "direct_absorption_at_589_nm_per_μm": 6.0, "efficiency_of_an_ideal_solar_cell_0.5_μm_thick_by_direct_absorption_percent": 8.7}, "ground_state": {"method": "r²SCAN", "program": "dft", "energy_above_hull_meV_per_atom": 0, "magnetic_order": "none"}, "notes_on_the_results": {"notes": ["Every transition is moved up by 0.41 eV, which makes the least direct gap 1.52 eV, as in HSE06. The band gap in HSE06 is 0.78 eV, and without phonons nothing is absorbed between the two.", "The transition across r²SCAN's least direct gap, at Γ, is forbidden or nearly so: its Kane energy 2|p|²/m is under 0.01 eV. The first transition at that point whose mean Kane energy is 1 eV or more lies 0.40 eV higher.", "The polarisations' onsets lie close together: their spread, from where one reaches 1 per μm to where all do, is 0.07 eV.", "Up to 9 eV, the mean ε₂, smoothed, has a peak of 20 at 3.3 eV.", "Light of 589 nm lies above the direct gap, so the index there is the real part of a complex one, which we haven't tested and which can change fast with the wavelength. The mean index rises by 0.4199 from 656 to 486 nm, for an Abbe number of 8.5, which doesn't count, since the crystal absorbs at or near those wavelengths.", "Sunlight (AM1.5G) offers 56.0 mA/cm² above the band gap of 0.78 eV, of which a film 500 nm thick on a mirror, with no reflection at its front, absorbs 20.2 by direct transitions. With only the radiative loss of a perfect absorber with that gap, a film's efficiency would be 8.7%. With so indirect a gap a real film also absorbs with a phonon's help, as silicon does, and could be far more efficient.", "Spin–orbit coupling, which is left out, narrows the band gap by 0.05 eV, and may move the onsets by as much.", "The onsets share the error of HSE06's gap. In our tests on 27 semiconductors to which it gave under 1 eV, HSE06 missed the measured gap by 0.2 eV on average.", "The remaining notes are on the crystal's structure and ground state.", "In r²SCAN, a gap as narrow as this crystal's is often half the real one, or less."]}, "run_times": {"this_property": ["HSE06 single point with band energies (14 atoms, 60 k-points, bands at 4 k-points): 1.7 min on 16 vCPUs (AMD EPYC).", "r²SCAN single point with independent-particle optics, 2 runs (14 atoms, 120 k-points): 79 s (1 k-point for the optics, 31 empty bands) and 30 min (67 empty bands) on 4 vCPUs (AMD EPYC).", "Together these used 2.5 vCPU-hours."]}}